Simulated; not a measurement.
{"formula": "LiIn2PaTe4", "space_group": "P2/m", "property": "plasma frequency and Fermi velocity", "method": {"name": "r²SCAN+rVV10", "program": "The DFT code and BoltzTraP2 26.3.1", "known_error": "In our tests on 28 metals, its plasma frequencies missed the measured ones by 13% in the median and were mostly too high, most of all in the magnets Fe and FeSn, at 1.7 and 2.6 times the measured."}, "notes": ["BoltzTraP2 interpolated the bands from 603 irreducible k-points. The sums over the Fermi surface are at 300 K, without spin–orbit coupling. The plasma frequency is Drude's, unscreened. All electrons are taken to have one mean free path λ, which isn't calculated. Correlations that make electrons heavier are left out.", "In reality an actinide's 5f bands are much changed by spin–orbit coupling and by correlation, which are left out, so these figures are only a rough guide wherever those bands reach the Fermi level.", "The remaining notes are on the crystal's structure and ground state.", "Few compounds of Pa have been made, so a missing competing phase is likelier than usual.", "DFT can miss strong correlation in the 5f bands of protactinium, so the real states at the Fermi level may be quite different."], "caution": "Some of these results are doubtful; see the notes after them.", "values": {"plasma_frequency_eV": 0.29, "rms_fermi_velocity_1e5_m_per_s": 1.05, "resistivity_times_mean_free_path_1e-16_ohm_m2": 748, "lowest_plasma_frequency_eV": 0.18, "highest_plasma_frequency_eV": 0.41, "resistivity_times_mean_free_path_along_best_axis_1e-16_ohm_m2": 433, "resistivity_times_mean_free_path_along_worst_axis_1e-16_ohm_m2": null}, "structure": {"cell": {"a": 7.301, "b": 4.388, "c": 8.31, "beta": 107.1}, "sites": [["Li", "1a", 0, 0, 0], ["In", "1f", 0, 0.5, 0.5], ["In", "1g", 0.5, 0, 0.5], ["Pa", "1e", 0.5, 0.5, 0], ["Te", "2m", 0.2618, 0, 0.7792], ["Te", "2n", 0.2525, 0.5, 0.2211]], "relaxed_in": "r²SCAN+rVV10", "starting_structure": "a calculated one from the Alexandria database"}, "ground_state": {"method": "r²SCAN+rVV10", "program": "dft", "energy_above_hull_meV_per_atom": 94, "magnetic_order": "none"}, "notes_on_the_results": {"notes": ["The plasma frequency is 0.41 eV normal to the ab plane, 0.24 along b and 0.18 along a, with a root mean square of 0.29. On their own k-mesh, these sums have 0.093 states per eV and atom at the Fermi level.", "The resistivity times λ is 433 × 10⁻¹⁶ Ω m² at 6° from the normal to the ab plane, 937 along b and 1600 at 6° from a, with a harmonic mean of 748. A product of over 999 isn't given as a value, since it is only rough, and the k-mesh's noise can make it far too low.", "A plasma frequency under 0.2 eV may be mostly the k-mesh's noise.", "In this method it has few carriers, whose number rests on a slight overlap of the bands, so these figures are only rough.", "The remaining notes are on the crystal's structure and ground state.", "The ground state's bands, in r²SCAN+rVV10, touch or overlap only slightly, and that functional can close a real gap.", "Spin–orbit coupling takes the ground state's density of states at the Fermi level from 0.15 to 0.56 per eV per atom. So large a change may come from a sharp peak, and is then unreliable."]}, "run_times": {"this_property": ["r²SCAN+rVV10 single point with band energies, 5 runs (8 atoms, 180 k-points): from 11 s (bands at 84 k-points) to 30 s (bands at 320 k-points) on 16 vCPUs (Intel Xeon), summing to 1.9 min.", "BoltzTraP2, band interpolation and Boltzmann transport, 3 runs (8 atoms, 5 bands): from 2 s (84 irreducible k-points) to 3 s (603 irreducible k-points) on 4 vCPUs (AMD EPYC), summing to 7 s.", "Together these used 32 vCPU-minutes."]}}